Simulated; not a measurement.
{"formula": "WRh2Pt4", "space_group": "C2/m", "property": "orbital make-up of the electronic states", "method": {"name": "r²SCAN, with Löwdin's projections of the states", "program": "our DFT code", "known_error": "In our tests on 61 crystals, our DFT code and VASP agreed within 0.05 eV on a centre and 1 point on a share nine times in ten, but another choice of orbitals often changes a share by 10 to 60% of itself, and typically moves a centre by 0.1 eV, or by 0.3 for an early metal's d and 0.7 for a metal's p."}, "notes": ["Our DFT code projects the states on free atoms' orbitals, made orthogonal by Löwdin's method, and our own script averages over energy, so counts and shares are approximate.", "A shell's centre is the mean energy of the middle 80% of its filled states, over all its element's atoms, and its marks are the means around their 10% and 90% points. Its count includes its share of the bonds, so a formally empty shell has one too.", "Energies are from the Fermi level, and states are counted down to −12 eV, or −17 for W 5d. A shell may have gaps between its marks, so its centre is a mean and needn't be a level. Weight in a distant band can pull a mark far out, and the centre too.", "Densities of states are of both spins, and are converged to about 5%, except beside narrow peaks and in dips. Those at the Fermi level are averaged over about 0.1 eV, so beside a steep edge they take in its tail.", "The rest of the states lies in shells that aren't named, such as most elements' outer s, or in no orbital, as between the atoms. Most metals' empty p shells aren't projected on, so their neighbours' counts and shares take in part of that weight.", "These states are calculated without spin–orbit coupling, which would split Pt 5d and W 5d."], "structure": {"cell": {"a": 8.72, "b": 3.875, "c": 6.212, "beta": 98.67}, "sites": [["W", "2a", 0, 0, 0], ["Rh", "4i", 0.2883, 0, 0.8711], ["Pt", "4i", 0.1479, 0, 0.4186], ["Pt", "4i", 0.434, 0, 0.281]], "relaxed_in": "r²SCAN", "starting_structure": "a calculated one from the Alexandria database"}, "values": {"filled_shells": {"W 5d": {"electrons_per_atom": 4.7, "centre_eV": -3.65, "lower_mark_eV": -6.3, "upper_mark_eV": -0.8}, "Rh 4d": {"electrons_per_atom": 8.2, "centre_eV": -3.03, "lower_mark_eV": -5.9, "upper_mark_eV": -0.7}, "Pt 5d": {"electrons_per_atom": 8.9, "centre_eV": -3.82, "lower_mark_eV": -6.3, "upper_mark_eV": -1.1}}, "states_at_the_fermi_level_per_eV_per_atom": 0.77, "mean_states_per_eV_per_atom_in_ranges_from_the_fermi_level": {"−1.5 to 0 eV": 1.0, "−0.3 to 0 eV": 0.87, "0 to 0.3 eV": 0.84, "0 to 1.5 eV": 0.68}, "shares_at_the_fermi_level_percent": {"Pt 5d": 50, "Rh 4d": 32, "W 5d": 9, "the rest": 8}, "states_at_the_fermi_level_per_eV_per_atom_of_its_element": {"W 5d": 0.5, "Rh 4d": 0.88, "Pt 5d": 0.68}}, "ground_state": {"method": "r²SCAN", "program": "our DFT code", "energy_above_hull_meV_per_atom": 25, "magnetic_order": "none"}, "notes_on_the_results": {"notes": ["Within 1.5 eV of the Fermi level the density of states, per eV and atom and averaged over about 0.1 eV, is highest (1.21) at the lower end of that range. Within 1.5 eV of the Fermi level it is lowest (0.41) at +1.25 eV."]}, "run_times": {"this_property": ["Our DFT code, r²SCAN single point with density of states (7 atoms, 600 k-points, 3,971-point k-mesh for the density of states): 26 s on 16 vCPUs (AMD EPYC)."]}}